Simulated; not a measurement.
{"formula": "Sc4SbAsSe2", "space_group": "P2/m", "property": "relaxed structure and formation energy", "method": {"name": "r²SCAN", "program": "dft", "known_error": "On compounds other than oxides and halides in our tests, it missed measured formation enthalpies by 0.06 eV per atom and volumes by 1.6% on average. Its competing phases and elements may have used any of our builds. Put on one zero, their energies agreed within 0.13 meV per atom in nine of ten, but about one magnetic run in fifty ended in another state."}, "notes": ["A learned potential took the relaxation's first steps, and DFT finished it. No distortion of lower symmetry was looked for, except any that an order of spins or orbitals brings, so the crystal may be unstable against one.", "The values with spin–orbit coupling rest on a further run, with no atom moved. All the others leave it out.", "The hull is built from a list of measured and predicted phases of these elements, in the same method. Most of those were relaxed by a learned potential and then loosely by DFT, which in a few left the potential's cell as it was.", "In our tests the cohesive energies of 22 transition metals missed by 0.4 eV per atom on average, and a compound carries its elements' errors in proportion.", "The states at the Fermi level are averaged over about 0.1 eV.", "A label such as Sc1 counts that element's sites, in the structure's order.", "Our list of phases has no other structure of this formula, so none was compared."], "values": {"formation_energy_eV_per_atom": -1.59, "energy_above_hull_meV_per_atom": 40, "cohesive_energy_eV_per_atom": 4.91, "band_gap_eV": 0.0, "states_at_fermi_level_per_eV_per_atom": 0.46, "unenhanced_sommerfeld_coefficient_mJ_per_K2_per_mol_of_atoms": 1.09, "density_g_per_cm3": 5.11, "volume_Å3_per_atom": 21.72, "magnetic_order": "none", "formation_energy_with_spin_orbit_eV_per_atom": -1.59, "band_gap_with_spin_orbit_eV": 0.0, "states_at_fermi_level_with_spin_orbit_per_eV_per_atom": 0.46, "dimensions_of_bonding": 3, "is_polar": false, "nearest_neighbours_Å": {"Sc–As": 2.72, "Sc–Se": 2.74, "Sc–Sb": 2.84}, "neighbours": {"Sc1": "2 As at 2.73 Å, 3 Se (1 at 2.74 and 2 at 2.85 Å) and 1 Sb at 2.84 Å", "Sc2": "1 As at 2.72 Å, 3 Se (2 at 2.74 and 1 at 2.86 Å) and 2 Sb at 2.84 Å [ScAsSe₃, with angles of 90, 92 and 177°]", "Sb": "6 Sc at 2.84 Å [octahedron]", "As": "6 Sc (2 at 2.72 and 4 at 2.73 Å)", "Se1": "6 Sc (4 at 2.85 and 2 at 2.86 Å)", "Se2": "6 Sc at 2.74 Å"}, "shortest_distances_of_other_pairs_Å": {"Sc–Sc": 3.79, "Sb–Sb": 3.93}, "lowest_mixture_of_other_formulas": [{"formula": "Sc2AsSe", "space_group": "P6_3/mmc", "share_of_atoms": 0.5, "formation_energy_eV_per_atom": -1.767, "structure_is_from": "Alexandria"}, {"formula": "Sc2SbSe", "space_group": "Pnma", "share_of_atoms": 0.5, "formation_energy_eV_per_atom": -1.494, "structure_is_by_analogy": true}], "energy_above_that_mixture_meV_per_atom": 40}, "structure": {"cell": {"a": 6.826, "b": 3.935, "c": 6.857, "beta": 109.33}, "sites": [["Sc", "2m", 0.2433, 0, 0.7349], ["Sc", "2n", 0.2529, 0.5, 0.2656], ["Sb", "1a", 0, 0, 0], ["As", "1f", 0, 0.5, 0.5], ["Se", "1e", 0.5, 0.5, 0], ["Se", "1g", 0.5, 0, 0.5]], "relaxed_in": "r²SCAN", "before_relaxation": {"source": "a calculated one from the Alexandria database", "space_group": "P2/m", "cell": {"a": 6.836, "b": 3.943, "c": 6.884, "beta": 109.42}, "sites": [["Sc", "2m", 0.244, 0, 0.7348], ["Sc", "2n", 0.2553, 0.5, 0.2668], ["Sb", "1a", 0, 0, 0], ["As", "1f", 0, 0.5, 0.5], ["Se", "1e", 0.5, 0.5, 0], ["Se", "1g", 0.5, 0, 0.5]]}}, "notes_on_the_results": {"notes": ["Through its 2 As and 3 Se, Sc1 shares edges with 8 Sc, and corners with 9 Sc (Sc–As/Se–Sc 92 to 180°). Through its 1 As and 3 Se, Sc2 shares edges with 5 Sc, and corners with 10 Sc (Sc–As/Se–Sc 92 to 180°). That count leaves out Sb.", "The formation energy is relative to hcp Sc (ferromagnetic in r²SCAN, unlike the real metal; the moments lower that metal by about 40 meV per Sc atom), rhombohedral Sb, black As (not its usual form) and trigonal Se.", "No lower state came from starting with parallel or opposed spins."]}, "run_times": {"relaxation_and_ground_state": ["The learned potential PET-MAD, first guess at the structure, which DFT may not use (8 atoms): 19 s on 4 vCPUs (Intel Xeon).", "r²SCAN single point, 3 runs (8 atoms): from 16 s (225 k-points, light settings) to 23 s (54 k-points, spin-polarised) on 4 vCPUs (Intel Xeon), summing to 58 s.", "r²SCAN single point, 9 runs: from 7 s to 17 s (both of those: 8 atoms, 225 k-points, spin-polarised, light settings) on 16 vCPUs, summing to 93 s.", "r²SCAN relaxation, 2 runs (8 atoms): 11 s (240 k-points, 5 steps) and 15 s (490 k-points, 3 steps) on 16 vCPUs (Intel Xeon).", "r²SCAN single point with band energies (8 atoms, 250 k-points, bands at 366 k-points): 17 s on 16 vCPUs (Intel Xeon).", "r²SCAN single point with density of states (8 atoms, 120 k-points, 960-point k-mesh for the density of states): 7 s on 16 vCPUs (Intel Xeon).", "r²SCAN+SOC single point with density of states (8 atoms, 120 k-points, 960-point k-mesh for the density of states): 62 s on 16 vCPUs (Intel Xeon).", "Together these used 60 vCPU-minutes."]}}